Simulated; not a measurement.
{"formula": "C14H18O3", "space_group": "P2_1", "property": "orbital make-up of the electronic states", "method": {"name": "r²SCAN+rVV10, with Löwdin's projections of the states", "program": "our DFT code", "known_error": "In our tests on 61 crystals, our DFT code and VASP agreed within 0.05 eV on a centre and 1 point on a share nine times in ten, but another choice of orbitals often changes a share by 10 to 60% of itself, and typically moves a centre by 0.1 eV, or by 0.3 for an early metal's d and 0.7 for a metal's p."}, "notes": ["Our DFT code projects the states on free atoms' orbitals, made orthogonal by Löwdin's method, and our own script averages over energy, so counts and shares are approximate.", "A shell's centre is the mean energy of the middle 80% of its filled states, over all its element's atoms, and its marks are the means around their 10% and 90% points. Its count includes its share of the bonds, so a formally empty shell has one too.", "What a shell has below the lowest energy that is counted, as in the 2s bands of N, O and F, is left out, so its count can be short.", "Energies are from the valence-band top, and states are counted down to −12 eV. A shell may have gaps between its marks, so its centre is a mean and needn't be a level. Weight in a distant band can pull a mark far out, and the centre too.", "The shares of the highest filled and the lowest empty state are means over any states that are degenerate with them. Those within 0.3 eV can differ, since a flatter band nearby can outweigh that state.", "The rest of the states lies in shells that aren't named, such as most elements' outer s, or in no orbital, as between the atoms.", "The remaining notes are on the crystal's structure and ground state.", "In a crystal of molecules, the gap in r²SCAN+rVV10 was typically 35 to 45% narrower than by G₀W₀ in our tests."], "values": {"filled_shells": {"C 2p": {"electrons_per_atom": 2.8, "centre_eV": -5.27, "lower_mark_eV": -9.2, "upper_mark_eV": -1.8}, "H 1s": {"electrons_per_atom": 0.7, "centre_eV": -5.49, "lower_mark_eV": -9.7, "upper_mark_eV": -2.9}, "O 2p": {"electrons_per_atom": 4.3, "centre_eV": -4.49, "lower_mark_eV": -8.0, "upper_mark_eV": -0.8}}, "shares_within_0.3_eV_of_the_valence_band_top_percent": {"C 2p": 68, "O 2p": 26, "H 1s": 4, "the rest": 2}, "shares_within_0.3_eV_of_the_conduction_band_bottom_percent": {"C 2p": 57, "O 2p": 27, "H 1s": 10, "the rest": 7}, "shares_of_the_highest_filled_state_percent": {"C 2p": 69, "O 2p": 26, "H 1s": 3, "the rest": 2}, "shares_of_the_lowest_empty_state_percent": {"C 2p": 55, "O 2p": 25, "H 1s": 11, "the rest": 9}}, "structure": {"cell": {"a": 8.854, "b": 6.699, "c": 10.014, "beta": 103.36}, "sites": [["C", "2a", 0.0211, 0, 0.2804], ["C", "2a", 0.0216, 0.0053, 0.4206], ["C", "2a", 0.1172, 0.5114, 0.5348], ["C", "2a", 0.1219, 0.4982, 0.8131], ["C", "2a", 0.1687, 0.0051, 0.6521], ["C", "2a", 0.1685, 0.9897, 0.231], ["C", "2a", 0.1716, 0.1413, 0.1148], ["C", "2a", 0.1999, 0.7809, 0.183], ["C", "2a", 0.258, 0.509, 0.6324], ["C", "2a", 0.2606, 0.5027, 0.7719], ["C", "2a", 0.3208, 0.1261, 0.0649], ["C", "2a", 0.3438, 0.7618, 0.1278], ["C", "2a", 0.3404, 0.9159, 0.0135], ["C", "2a", 0.4049, 0.5424, 0.4619], ["H", "2a", 0.0736, 0.113, 0.028], ["H", "2a", 0.1149, 0.1394, 0.6818], ["H", "2a", 0.1143, 0.5193, 0.4264], ["H", "2a", 0.1115, 0.8728, 0.6811], ["H", "2a", 0.1248, 0.4922, 0.9219], ["H", "2a", 0.1558, 0.2911, 0.1526], ["H", "2a", 0.268, 0.0245, 0.3157], ["H", "2a", 0.2429, 0.8819, 0.9272], ["H", "2a", 0.2915, 0.0018, 0.703], ["H", "2a", 0.3173, 0.2326, -0.0185], ["H", "2a", 0.3516, 0.6087, 0.0923], ["H", "2a", 0.3459, 0.4222, 0.3958], ["H", "2a", 0.3509, 0.6852, 0.4257], ["H", "2a", 0.3709, 0.5034, 0.846], ["H", "2a", 0.4199, 0.1655, 0.1486], ["H", "2a", 0.4447, 0.7918, 0.2123], ["H", "2a", 0.4456, 0.9022, 0.9747], ["H", "2a", 0.4725, 1.0453, 0.5399], ["O", "2a", 0.1143, 0.6398, 0.1863], ["O", "2a", 0.1634, 0.0038, 0.5086], ["O", "2a", 0.4001, 0.5117, 0.6012]], "relaxed_in": "r²SCAN+rVV10", "starting_structure": "a measured one from the Crystallography Open Database"}, "ground_state": {"method": "r²SCAN+rVV10", "program": "our DFT code", "energy_above_hull_meV_per_atom": 168, "magnetic_order": "none"}, "run_times": {"this_property": ["Our DFT code, r²SCAN+rVV10 single point with density of states (70 atoms, 36 k-points, 378-point k-mesh for the density of states): 6.3 min on 16 vCPUs (Intel Xeon)."]}}